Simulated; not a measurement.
{"formula": "AlRhO2", "space_group": "P6_3/mmc", "property": "electric field gradients and quadrupole couplings", "method": {"name": "r²SCAN", "program": "dft", "known_error": "In our tests on 74 crystals, none a known magnet or with a U, 83 quadrupole couplings lay typically 10% from the measured ones, but small ones can be far off, and in four salts with nearly degenerate d orbitals Fe's Mössbauer splittings were mostly 1.6 to 3 times too large."}, "notes": ["The gradients are for atoms at rest. Vzz is the tensor's principal value of largest size. A coupling is the size of eQVzz/h, for the isotope's tabulated quadrupole moment Q (Stone, IAEA, INDC(NDS)-0833, 2021).", "The gradients are those of the magnetic state, whose order, uneven filling of the orbitals or slight distortion can give a site a gradient or an asymmetry that the structure's symmetry forbids. Where it makes a site's atoms differ, the largest is given. An NQR line leaves out the hyperfine field of that order, which would split it.", "The remaining notes are on the crystal's structure and ground state.", "Without a U, r²SCAN can turn an insulating oxide or halide with moments into a metal.", "r²SCAN can give a metal moments that are too large, or that the real one lacks, and can choose the wrong order."], "caution": "Some of these results are doubtful; see the notes after them.", "values": {"sites": {"Al": {"Vzz_1e21_V_per_m2": 0.65, "asymmetry": 0.0, "Vzz_axis": "along c", "isotope": "27Al", "quadrupole_coupling_size_MHz": 2.3, "highest_NQR_line_MHz": 0.69}, "Rh": {"Vzz_1e21_V_per_m2": -8.8, "asymmetry": 0.0}, "O": {"Vzz_1e21_V_per_m2": 5.25, "asymmetry": 0.0, "isotope": "17O", "quadrupole_coupling_size_MHz": 3.25, "highest_NQR_line_MHz": 0.974}}}, "structure": {"cell": {"a": 2.775, "c": 12.056}, "sites": [["Al", "2a", 0, 0, 0], ["Rh", "2c", "1/3", "2/3", 0.25], ["O", "4f", "1/3", "2/3", 0.081]], "relaxed_in": "r²SCAN", "starting_structure": "a calculated one from the Alexandria database"}, "ground_state": {"method": "r²SCAN", "program": "dft", "energy_above_hull_meV_per_atom": 95, "magnetic_order": "ferromagnetic", "kind_of_order_is_decided_in_this_method": false}, "notes_on_the_results": {"notes": ["By Löwdin's projections, Al's p orbital along the axis of Vzz holds 0.44 electrons, and the two across it 0.42 each on average. These counts move charge from anions to cations, so they compare only between sites with like neighbours, and to about 0.03 electron. In our tests an imbalance of under 0.2 electron followed the gradient poorly.", "At Rh and O, a coarser mesh of k-points may change the gradient by up to a quarter, or by 0.04 × 10²¹ V/m² where it is small.", "The remaining notes are on the crystal's structure and ground state.", "The magnetic order is undecided, since the lowest states are too close to rank with confidence."]}, "run_times": {"this_property": ["r²SCAN single point with electric field gradients, 2 runs (8 atoms, spin-polarised): 17 s (3,174 k-points) and 22 s (5,887 k-points) on 16 vCPUs.", "r²SCAN single point (8 atoms, 1,296 k-points, spin-polarised): 40 s on 4 vCPUs (Intel Xeon).", "Together these used 13 vCPU-minutes."]}}